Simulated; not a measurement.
{"material": "Sb(0001) on LiCl(110) (rock salt structure)", "family": "metal films on oxides and halides", "design": {"metal": "Sb(0001)", "substrate": "LiCl(110)"}, "interface": "Sb(0001) on LiCl(110) (rock salt structure)", "metal_structure": "α-arsenic", "model": "A clean film on a clean face, at 0 K. It is strained to a common cell with at least six of its atoms to a layer, and never to a smaller one or a multiple of that, even where the two lattices match, so it usually meets the face at many different sites. The work of adhesion is the work to part them, or twice the metal's surface energy if that is less. The contact angle follows from it by the Young–Dupré equation.", "method": "r²SCAN+rVV10 with PAW, in the DFT code. The learned potential PET-MAD searched for the face's reconstruction and the film's placing, and DFT relaxed the lowest that it found, with the ceramic's lower half held and the film's outer layers rigid. There is no dipole correction. Each material's crystal, the ceramic's surface energy and the metal's were calculated once beforehand, and aren't among this design's timed runs. The crystals are from the DFT code, and a surface energy whose method isn't given above is from the DFT code.", "check_against_measurements": {"summary": "The work of adhesion was compared with published wetting, mostly read at second hand (Harding 1970, Ogino 1973, Li 1992, Gladkikh 2015, and others). Nearly all is of liquid drops, whose works were divided by 0.78, the median ratio of the liquids' measured tensions to the calculated surface energies. On 46 pairs, changes were 0.73 J/m² off, against 0.84 for predicting none, but changes of substrate alone were no better than predicting none, and Fe, Co and Ni on silica came out about 1 J/m² too low. So the least change is supported only for a change of metal. A single contact angle, fitted to all pairs, does better, at 0.60. Pairs that reacted in the laboratory were left out, though some are allowed here, such as Ti on MgO. The angle was not scored, and the height and the barrier are unchecked. Three pairs that were found later, on Y₂O₃ and BaTiO₃, were missed by 0.4 to 0.6 J/m², and leave those figures nearly as they are. Only 16 of the listed crystals were compared, so the rest are unchecked, as are films of Sb, Bi and compounds.", "properties": {"work of adhesion": {"bar": "missed, with an error in a change of 0.73 J/m² where at most 0.45 was allowed, and 73% of signs right where 80% were needed", "least_change_taken_as_resolved": "0.8 J/m²"}}, "failed": {"a work of adhesion's change between two substrates": "an error in a change of 0.68 J/m², against a bar of 0.45 and 0.60 for predicting no change"}}, "work_of_adhesion_J_per_m2": 0.24, "work_to_part_J_per_m2": 0.24, "work_to_part_before_sides_relax_J_per_m2": 0.25, "work_to_part_by_PET_MAD_J_per_m2": 0.12, "given_back_as_sides_relax_J_per_m2": {"film": 0.0, "ceramic": 0.01}, "contact_angle_degrees": 101, "metal_surface_energy_J_per_m2": 0.3, "ceramic_surface_energy_mean_of_both_faces_J_per_m2": 0.5, "first_layer_above_highest_ceramic_atom_angstrom": 3.0, "first_layer_to_nearest_ceramic_atom": {"Sb–Cl": {"least_angstrom": 3.56, "mean_angstrom": 3.79, "film_atoms": 7, "film_atoms_near_the_least": 5, "near_means_within_angstrom": 0.35}, "Sb–Li": {"least_angstrom": 3.63, "mean_angstrom": 3.93, "film_atoms": 7, "film_atoms_near_the_least": 4, "near_means_within_angstrom": 0.35}}, "in_the_top_angstrom_of_a_cell_of_the_bare_face": "1 Cl and 1 Li", "area_angstrom2": 109.5, "film_principal_strains": [0.0061, -0.0416], "angle_as_laid_between_film_shortest_in_plane_bond_and_face_shortest_repeat_degrees": 31.2, "k_mesh": [4, 2, 1], "electron_barrier_with_HSE06_edges_eV": 4.04, "ceramic_HSE06_gap_on_its_mesh_eV": 7.9, "barrier_range_over_the_middle_atoms_eV": 0.47, "barrier_definition": "The bulk's HSE06 conduction edge, lined up on the electrostatic potential at the slab's middle atoms, less the slab's r²SCAN+rVV10 Fermi level. The range is the span of those atoms' line-ups. That span is between single sites of a thin, relaxed slab, and isn't the mean's error. In 173 test designs the innermost atoms alone moved the mean by at most about 0.25 eV.", "crystals": ["LiCl is indexed in Fm-3m, with a = 5.080 Å, as DFT relaxed it. It started from the Crystallography Open Database's entry 1010326, which PET-MAD relaxed first.", "Sb is indexed in R-3m, with a = 4.328 Å, c = 11.344 Å, as DFT relaxed it. It started from the Crystallography Open Database's entry 9009655, which PET-MAD relaxed first."], "structure_relaxed_by_PET_MAD": {"cell_angstrom": [[-7.184, 0.0, 0.0], [-3.592, -15.24, 0.0], [0.0, 0.0, 30.804]], "elements": ["Cl", "Cl", "Cl", "Cl", "Cl", "Cl", "Li", "Li", "Li", "Li", "Li", "Li", "Cl", "Cl", "Cl", "Cl", "Cl", "Cl", "Li", "Li", "Li", "Li", "Li", "Li", "Cl", "Cl", "Cl", "Cl", "Cl", "Cl", "Li", "Li", "Li", "Li", "Li", "Li", "Cl", "Cl", "Cl", "Cl", "Cl", "Cl", "Li", "Li", "Li", "Li", "Li", "Li", "Cl", "Cl", "Cl", "Cl", "Cl", "Cl", "Li", "Li", "Li", "Li", "Li", "Li", "Sb", "Sb", "Sb", "Sb", "Sb", "Sb", "Sb", "Sb", "Sb", "Sb", "Sb", "Sb", "Sb", "Sb", "Sb", "Sb", "Sb", "Sb", "Sb", "Sb", "Sb", "Sb", "Sb", "Sb", "Sb", "Sb", "Sb", "Sb", "Sb", "Sb", "Sb", "Sb", "Sb", "Sb", "Sb", "Sb", "Sb", "Sb", "Sb", "Sb", "Sb", "Sb"], "positions_angstrom": [[-7.192, -7.622, 5.5], [-7.192, -2.543, 5.5], [-3.6, -7.622, 5.5], [-3.6, -2.543, 5.5], [-7.192, -12.702, 5.5], [-3.6, -12.702, 5.5], [-7.189, -10.174, 5.786], [-7.189, -5.094, 5.786], [-3.597, -10.174, 5.786], [-3.597, -5.094, 5.786], [-3.597, -0.014, 5.786], [-0.005, -0.014, 5.786], [-5.394, -10.161, 7.337], [-5.394, -5.081, 7.337], [-8.986, -10.161, 7.337], [-1.802, -5.081, 7.337], [-1.802, -0.002, 7.337], [-5.394, -0.002, 7.337], [-5.405, -7.627, 7.188], [-5.405, -2.547, 7.188], [-1.813, -7.627, 7.188], [-1.813, -2.547, 7.188], [-5.405, -12.707, 7.188], [-8.997, -12.707, 7.188], [-7.184, -7.62, 9.146], [-7.184, -2.54, 9.146], [-3.592, -7.62, 9.146], [-3.592, -2.54, 9.146], [-7.184, -12.7, 9.146], [-3.592, -12.7, 9.146], [-7.184, -10.16, 9.146], [-7.184, -5.08, 9.146], [-3.592, -10.16, 9.146], [-3.592, -5.08, 9.146], [-3.592, 0.0, 9.146], [0.0, 0.0, 9.146], [-5.386, -10.157, 10.975], [-5.383, -5.075, 10.984], [-8.978, -10.161, 10.995], [-1.792, -5.082, 10.98], [-5.386, -15.238, 10.972], [-8.979, -15.235, 10.995], [-5.383, -7.615, 11.066], [-5.38, -2.53, 11.068], [-1.786, -7.624, 11.072], [-1.791, -2.537, 11.06], [-5.385, -12.697, 11.054], [-8.972, -12.698, 11.065], [-7.176, -7.617, 12.802], [-7.189, -2.533, 12.796], [-3.591, -7.62, 12.804], [-3.582, -2.535, 12.798], [-7.172, -12.699, 12.796], [-3.602, -12.698, 12.797], [-7.163, -10.164, 12.525], [-7.18, -5.065, 12.519], [-3.607, -10.165, 12.527], [-3.584, -5.081, 12.52], [-3.57, 0.001, 12.525], [-7.201, 0.015, 12.527], [-5.392, -6.203, 15.98], [-1.802, -4.093, 15.968], [-5.406, -1.858, 15.97], [-5.39, -10.568, 15.954], [-8.995, -8.434, 15.975], [-5.389, -14.956, 15.948], [-9.004, -12.766, 15.96], [-2.963, -6.24, 17.52], [-6.564, -4.044, 17.521], [-2.957, -1.885, 17.481], [-2.975, -10.596, 17.527], [-6.553, -8.405, 17.496], [-10.163, -14.933, 17.527], [-6.555, -12.764, 17.462], [-7.646, -6.234, 20.013], [-4.054, -4.056, 20.013], [-0.462, -1.879, 20.013], [-7.646, -10.588, 20.013], [-4.054, -8.411, 20.013], [-7.646, -14.942, 20.013], [-4.054, -12.765, 20.013], [-5.252, -6.234, 21.523], [-1.66, -4.056, 21.523], [-5.252, -1.879, 21.523], [-5.252, -10.588, 21.523], [-8.844, -8.411, 21.523], [-5.252, -14.942, 21.523], [-8.844, -12.765, 21.523], [-2.857, -6.234, 23.794], [-6.449, -4.056, 23.794], [-2.857, -1.879, 23.794], [-2.857, -10.588, 23.794], [-6.449, -8.411, 23.794], [-10.041, -14.942, 23.794], [-6.449, -12.765, 23.794], [-7.646, -6.234, 25.304], [-4.054, -4.056, 25.304], [-0.462, -1.879, 25.304], [-7.646, -10.588, 25.304], [-4.054, -8.411, 25.304], [-7.646, -14.942, 25.304], [-4.054, -12.765, 25.304]]}, "structure_relaxed_by_DFT": {"cell_angstrom": [[-7.184, 0.0, 0.0], [-3.592, -15.24, 0.0], [0.0, 0.0, 30.804]], "elements": ["Cl", "Cl", "Cl", "Cl", "Cl", "Cl", "Li", "Li", "Li", "Li", "Li", "Li", "Cl", "Cl", "Cl", "Cl", "Cl", "Cl", "Li", "Li", "Li", "Li", "Li", "Li", "Cl", "Cl", "Cl", "Cl", "Cl", "Cl", "Li", "Li", "Li", "Li", "Li", "Li", "Cl", "Cl", "Cl", "Cl", "Cl", "Cl", "Li", "Li", "Li", "Li", "Li", "Li", "Cl", "Cl", "Cl", "Cl", "Cl", "Cl", "Li", "Li", "Li", "Li", "Li", "Li", "Sb", "Sb", "Sb", "Sb", "Sb", "Sb", "Sb", "Sb", "Sb", "Sb", "Sb", "Sb", "Sb", "Sb", "Sb", "Sb", "Sb", "Sb", "Sb", "Sb", "Sb", "Sb", "Sb", "Sb", "Sb", "Sb", "Sb", "Sb", "Sb", "Sb", "Sb", "Sb", "Sb", "Sb", "Sb", "Sb", "Sb", "Sb", "Sb", "Sb", "Sb", "Sb"], "positions_angstrom": [[-7.192, -7.622, 5.5], [-7.192, -2.543, 5.5], [-3.6, -7.622, 5.5], [-3.6, -2.543, 5.5], [-7.192, -12.702, 5.5], [-3.6, -12.702, 5.5], [-7.189, -10.174, 5.786], [-7.189, -5.094, 5.786], [-3.597, -10.174, 5.786], [-3.597, -5.094, 5.786], [-3.597, -0.014, 5.786], [-0.005, -0.014, 5.786], [-5.394, -10.161, 7.337], [-5.394, -5.081, 7.337], [-8.986, -10.161, 7.337], [-1.802, -5.081, 7.337], [-1.802, -0.002, 7.337], [-5.394, -0.002, 7.337], [-5.405, -7.627, 7.188], [-5.405, -2.547, 7.188], [-1.813, -7.627, 7.188], [-1.813, -2.547, 7.188], [-5.405, -12.707, 7.188], [-8.997, -12.707, 7.188], [-7.184, -7.62, 9.146], [-7.184, -2.54, 9.146], [-3.592, -7.62, 9.146], [-3.592, -2.54, 9.146], [-7.184, -12.7, 9.146], [-3.592, -12.7, 9.146], [-7.184, -10.16, 9.146], [-7.184, -5.08, 9.146], [-3.592, -10.16, 9.146], [-3.592, -5.08, 9.146], [-3.592, 0.0, 9.146], [0.0, 0.0, 9.146], [-5.39, -10.155, 10.932], [-5.391, -5.074, 10.953], [-8.985, -10.163, 10.972], [-1.799, -5.088, 10.949], [-5.39, -15.245, 10.932], [-8.985, -15.239, 10.975], [-5.392, -7.61, 11.036], [-5.393, -2.535, 11.057], [-1.801, -7.627, 11.053], [-1.801, -2.55, 11.035], [-5.391, -12.699, 11.025], [-8.985, -12.7, 11.064], [-7.179, -7.616, 12.723], [-7.205, -2.542, 12.73], [-3.608, -7.621, 12.728], [-3.584, -2.548, 12.724], [-7.164, -12.699, 12.717], [-3.623, -12.7, 12.729], [-7.156, -10.159, 12.527], [-7.191, -5.079, 12.534], [-3.628, -10.162, 12.538], [-3.592, -5.083, 12.534], [-3.561, -0.0, 12.528], [-7.224, 0.001, 12.539], [-5.369, -6.173, 15.711], [-1.777, -4.106, 15.712], [-5.379, -1.827, 15.75], [-5.362, -10.562, 15.716], [-8.971, -8.463, 15.743], [-5.362, -14.957, 15.719], [-8.976, -12.768, 15.776], [-2.95, -6.254, 17.268], [-6.543, -4.033, 17.275], [-2.936, -1.898, 17.244], [-2.959, -10.595, 17.323], [-6.529, -8.386, 17.242], [-10.143, -14.933, 17.329], [-6.522, -12.761, 17.246], [-7.627, -6.235, 19.682], [-4.035, -4.058, 19.682], [-0.443, -1.88, 19.682], [-7.627, -10.589, 19.682], [-4.035, -8.412, 19.682], [-7.627, -14.943, 19.682], [-4.035, -12.766, 19.682], [-5.232, -6.235, 21.192], [-1.64, -4.058, 21.192], [-5.232, -1.88, 21.192], [-5.232, -10.589, 21.192], [-8.824, -8.412, 21.192], [-5.232, -14.943, 21.192], [-8.824, -12.766, 21.192], [-2.838, -6.235, 23.463], [-6.43, -4.058, 23.463], [-2.838, -1.88, 23.463], [-2.838, -10.589, 23.463], [-6.43, -8.412, 23.463], [-10.022, -14.943, 23.463], [-6.43, -12.766, 23.463], [-7.627, -6.235, 24.973], [-4.035, -4.058, 24.973], [-0.443, -1.88, 24.973], [-7.627, -10.589, 24.973], [-4.035, -8.412, 24.973], [-7.627, -14.943, 24.973], [-4.035, -12.766, 24.973]]}, "run_times": ["search of a film's placings with PET-MAD (102 atoms): 63 s on 16 vCPUs (AMD EPYC).", "r²SCAN+rVV10 relaxation of a slab, 5 runs (42 to 102 atoms): 36 to 156 s each on 16 vCPUs (AMD EPYC).", "r²SCAN+rVV10 relaxation of a joined cell (102 atoms): 240 s on 16 vCPUs (Intel Xeon).", "r²SCAN+rVV10 relaxation of a bare slab, 2 runs (60 atoms): 60 to 89 s each on 16 vCPUs (Intel Xeon).", "r²SCAN+rVV10 relaxation of a bare film in the DFT code, 2 runs (42 atoms): 68 to 120 s each on 16 vCPUs (Intel Xeon).", "r²SCAN+rVV10 single point of a crystal (2 atoms): 4 s on 16 vCPUs (Intel Xeon).", "HSE06 single point of a crystal (2 atoms): 6 s on 16 vCPUs (Intel Xeon).", "r²SCAN+rVV10 single point of a joined cell (102 atoms): 64 s on 16 vCPUs (Intel Xeon)."]}